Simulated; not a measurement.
{"formula": "PdCu3", "space_group": "Pm-3m", "property": "lattice thermal conductivity", "of": {"temperature_K": 300}, "method": {"name": "the phonons' Boltzmann equation with three-phonon, four-phonon and isotope scattering but none by electrons, and wave-like tunnelling between branches, on forces from r²SCAN", "program": "The DFT code, phono3py 4.13 and FourPhonon 1.3, with our own scripts for the force constants", "known_error": "In our test on six metals, against the lattice's part in published calculations that have the electrons' scattering, three came within 15% and three were about 2 to 4 times too high, and four carbides and nitrides that we checked for their high values were 4 to 9 times too high."}, "notes": ["The conductivity is a mean over directions, for the perfect lattice as it is at 0 K, whether or not that survives to this temperature.", "The force constants were fitted to the forces in 72 randomly displaced supercells, without the long-range forces of Born charges, which need a gap.", "In r²SCAN the crystal has no gap, or one of under 0.1 eV. Heat that electrons carry, which is most of a good metal's, is left out, and so is their scattering of phonons. In our test, InAs, InSb and black phosphorus, whose calculated gaps are under 0.1 eV, came within 13% of their measured conductivities. Cu, TiC and θ-TaN came within 15% of the lattice's part in published calculations that have that scattering, but W was 4 times as high. Al was about 2 to 3.5 times as high as published even without it.", "The strongest bonds set the cubic forces' share, which says little of a loosely held atom.", "The carriers' medians are weighted by the heat that each mode carries, and that of the free path needn't be the product of the other two. These medians follow whichever modes still carry the heat, so more scattering can raise them.", "Branches are counted from the lowest at each wavevector.", "The phonons' mesh has 3,375 wavevectors, and a listed mode's share of the heat is that of all its equivalent wavevectors together. The modes nearest Γ also stand for the longer waves that the mesh misses, so their shares, and those of the lowest frequencies, depend on the mesh.", "Tunnelling between branches is in the conductivity, and is left out of the shares of the heat and of the medians. Tunnelling isn't calculated again for any figure in grains, with one isotope or without four-phonon scattering.", "The grains' walls are taken to scatter every phonon.", "The heat capacity and the diffusivity too are the vibrations' alone.", "The supercells' electrons are smeared by 0.2 eV, which weakens any anomaly that comes from the Fermi surface.", "Wavevectors q are in the reciprocal axes of the conventional cell."], "values": {"conductivity_W_per_m_K": 6.8, "isotopically_pure_conductivity_W_per_m_K": 6.9, "conductivity_in_100_nm_grains_W_per_m_K": 5.6, "lattice_thermal_diffusivity_mm2_per_s": 2.1, "isochoric_heat_capacity_MJ_per_m3_K": 3.17, "heat_carriers": {"median_free_path_nm": 7.6, "median_speed_km_per_s": 2.4, "median_lifetime_ps": 3.2, "percent_of_heat_capacity_that_carries_half_the_heat": 5.2}, "frequency_below_which_heat_is_carried_cm-1": {"50%": 96, "90%": 170}, "percent_of_heat_by_frequency_cm-1": {"0 to 20": 3, "20 to 40": 14, "40 to 60": 11, "60 to 80": 11, "80 to 100": 14, "100 to 120": 12, "120 to 140": 13, "140 to 160": 9, "160 to 180": 7, "180 to 200": 3, "over 200": 4}, "percent_of_heat_by_branch": {"1": 19, "2": 18, "3": 30, "4": 5, "5": 10, "6": 5, "7 to 12": 13}, "modes_that_carry_the_most_heat": [{"branch": 3, "at": "q = (1/15, 0, 0)", "equivalent_wavevectors": 6, "frequency_cm-1": 28, "speed_km_per_s": 4.5, "lifetime_ps": 83, "percent_of_heat": 7.2}, {"branch": 3, "at": "q = (1/15, 1/15, 0)", "equivalent_wavevectors": 12, "frequency_cm-1": 44, "speed_km_per_s": 5.0, "lifetime_ps": 16, "percent_of_heat": 2.8}, {"branch": 3, "at": "q = (2/15, 1/15, 0)", "equivalent_wavevectors": 24, "frequency_cm-1": 66, "speed_km_per_s": 4.7, "lifetime_ps": 8.6, "percent_of_heat": 2.1}, {"branch": 1, "at": "q = (2/15, 1/15, 0)", "equivalent_wavevectors": 24, "frequency_cm-1": 29, "speed_km_per_s": 3.0, "lifetime_ps": 15, "percent_of_heat": 1.4}, {"branch": 3, "at": "q = (2/15, 1/15, 1/15)", "equivalent_wavevectors": 24, "frequency_cm-1": 75, "speed_km_per_s": 4.9, "lifetime_ps": 5.5, "percent_of_heat": 1.4}, {"branch": 3, "at": "q = (1/5, 2/15, 1/15)", "equivalent_wavevectors": 48, "frequency_cm-1": 110, "speed_km_per_s": 4.3, "lifetime_ps": 3.6, "percent_of_heat": 1.3}, {"branch": 2, "at": "q = (1/15, 1/15, 0)", "equivalent_wavevectors": 12, "frequency_cm-1": 25, "speed_km_per_s": 2.9, "lifetime_ps": 20, "percent_of_heat": 1.2}, {"branch": 1, "at": "q = (1/15, 0, 0)", "equivalent_wavevectors": 6, "frequency_cm-1": 18, "speed_km_per_s": 2.9, "lifetime_ps": 33, "percent_of_heat": 1.1}], "heat_capacity_weighted_anharmonic_linewidth_percent_of_frequency": 2.0, "cubic_forces_at_classical_thermal_displacements_percent_of_harmonic": 19, "four_phonon_percent_of_heat_carrying_phonons_scattering": 11, "tunnelling_percent_of_conductivity": 3}, "structure": {"cell": {"a": 3.673}, "sites": [["Pd", "1a", 0, 0, 0], ["Cu", "3c", 0, 0.5, 0.5]], "relaxed_in": "r²SCAN", "starting_structure": "a measured one from the Crystallography Open Database"}, "ground_state": {"method": "r²SCAN", "program": "dft", "energy_above_hull_meV_per_atom": 0, "magnetic_order": "none"}, "notes_on_the_results": {"notes": ["The conductivity would be 14% higher without four-phonon scattering, and 3% lower in the relaxation-time approximation.", "Our own correction for the longest sound waves, which phono3py's mesh samples poorly, gives 6% of the conductivity.", "A separate calculation of its harmonic spectrum, by frozen waves, found no imaginary mode at its own wavevectors."]}, "run_times": {"this_property": ["Drawing of randomly displaced supercells: 1 s on 4 vCPUs (Intel Xeon).", "r²SCAN single point, 64 runs: from 19 s (24 atoms, 60 k-points) to 1.7 min (32 atoms, 150 k-points) on 16 vCPUs, summing to 46 min.", "r²SCAN single point, 12 runs: from 25 s (16 atoms, 4×4×4 k-mesh) to 84 s (16 atoms, 84 k-points) on 4 vCPUs, summing to 8.5 min.", "phono3py and FourPhonon, phonon Boltzmann transport with three-phonon scattering and randomly sampled four-phonon processes, after a fit of force constants to given forces (4 atoms, 3,375 three-phonon q-points): 80 s on 16 vCPUs (AMD EPYC).", "Together these used 13 vCPU-hours."]}}